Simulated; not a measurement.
{"formula": "PbIn2I8", "space_group": "C2/m", "property": "relaxed structure and formation energy", "method": {"name": "r²SCAN+rVV10", "program": "dft", "known_error": "On crystals of molecules or chains in our tests, it missed measured formation enthalpies by 0.07 eV per atom and volumes by 3% on average. Its competing phases and elements may have used any of our builds. Put on one zero, their energies agreed within 0.13 meV per atom in nine of ten, but about one magnetic run in fifty ended in another state."}, "notes": ["A learned potential took the relaxation's first steps, and DFT finished it. No distortion of lower symmetry was looked for, except any that an order of spins or orbitals brings, so the crystal may be unstable against one.", "The values with spin–orbit coupling rest on a further run, with no atom moved. All the others leave it out. In our tests on four compounds of Pb, formation energies lay 0.12 eV per atom below measured enthalpies on average without the coupling, and 0.03 below with it.", "The hull is built from a list of measured and predicted phases of these elements, in the same method. Most of those were relaxed by a learned potential and then loosely by DFT, which in a few left the potential's cell as it was.", "Without spin–orbit coupling, which lowers free atoms of Tl, Pb, Bi and Po, the cohesive energy is too high.", "A label such as I1 counts that element's sites, in the structure's order.", "The formation energy is relative to fcc Pb, fcc In and solid I₂.", "Without spin–orbit coupling, the gap in r²SCAN+rVV10 of a halide of Tl or Pb is typically about 10% too narrow.", "With spin–orbit coupling a gap in r²SCAN+rVV10 is usually too narrow, so it needn't be nearer the real one than the gap without."], "caution": "Some of these results are doubtful; see the notes after them.", "structure": {"cell": {"a": 15.471, "b": 8.683, "c": 7.228, "beta": 93.08}, "sites": [["Pb", "2a", 0, 0, 0], ["In", "4i", 0.1791, 0, 0.616], ["I", "4i", 0.1842, 0, 0.2363], ["I", "4i", 0.3433, 0, 0.7577], ["I", "8j", 0.0853, 0.2498, 0.7353]], "relaxed_in": "r²SCAN+rVV10", "before_relaxation": {"source": "a calculated one from the Open Quantum Materials Database", "space_group": "C2/m", "cell": {"a": 13.211, "b": 12.223, "c": 7.377, "beta": 94.05}, "sites": [["Pb", "2a", 0, 0, 0], ["In", "4i", 0.2185, 0, 0.6298], ["I", "4i", 0.217, 0, 0.2519], ["I", "4i", 0.4145, 0, 0.7632], ["I", "8j", 0.1088, 0.1788, 0.748]]}}, "values": {"formation_energy_eV_per_atom": -0.618, "energy_above_hull_meV_per_atom": 28, "cohesive_energy_eV_per_atom": 2.44, "band_gap_eV": 2.07, "gap_is_direct": false, "least_direct_gap_eV": 2.16, "density_g_per_cm3": 4.97, "volume_Å3_per_atom": 44.07, "magnetic_order": "none", "formation_energy_with_spin_orbit_eV_per_atom": -0.587, "band_gap_with_spin_orbit_eV": 1.91, "least_direct_gap_with_spin_orbit_eV": 1.92, "dimensions_of_bonding": 1, "is_polar": false, "nearest_neighbours_Å": {"In–I": 2.69, "Pb–I": 3.22}, "neighbours": {"Pb": "6 I (4 at 3.22 and 2 at 3.24 Å) [PbI₆ octahedron, angles 85 to 95°]", "In": "4 I (1 at 2.69, 1 at 2.75 and 2 at 2.77 Å) [InI₄ tetrahedron, angles 103 to 112°]", "I1": "1 In at 2.75 Å and 1 Pb at 3.24 Å (In–I–Pb 117°)", "I2": "1 In at 2.69 Å", "I3": "1 In at 2.77 Å and 1 Pb at 3.22 Å (In–I–Pb 84°)"}, "lowest_mixture_of_other_formulas": [{"formula": "InI3", "space_group": "C2/m", "share_of_atoms": 0.727, "formation_energy_eV_per_atom": -0.614, "structure_is_by_analogy": true}, {"formula": "PbI2", "space_group": "P6_3mc", "share_of_atoms": 0.273, "formation_energy_eV_per_atom": -0.732, "structure_is_from": "the Materials Project"}], "energy_above_that_mixture_meV_per_atom": 28}, "notes_on_the_results": {"notes": ["The crystal's relaxation moved far from the starting structure.", "Through its 6 I, Pb shares edges with 2 In, and corners with 2 In. Through its 4 I, In shares an edge with 1 Pb, and a corner with 1 Pb.", "The strongest bonds, judged by their lengths, form chains, and the shortest contact between those is I–I at 4.17 Å.", "No moments survive from a start with parallel spins.", "The band gap is indirect, from a point near k = (1, 0.33, −0.5) to Γ. The least direct gap lies at Γ. Here k is in the reciprocal axes of the conventional cell."]}, "run_times": {"relaxation_and_ground_state": ["The learned potential PET-MAD, first guess at the structure, which DFT may not use (11 atoms): 15 s on 4 vCPUs (AMD EPYC).", "r²SCAN+rVV10 single point, 2 runs (11 atoms): 10 s (18 k-points) and 22 s (16 k-points, spin-polarised) on 4 vCPUs (Intel Xeon).", "r²SCAN+rVV10 relaxation, 3 runs (11 atoms): from 13 s (90 k-points, 2 steps) to 31 s (16 k-points, 12 steps) on 16 vCPUs (Intel Xeon), summing to 64 s.", "r²SCAN+rVV10 single point with band energies, 2 runs (11 atoms, 24 k-points): 9 s (bands at 28 k-points) and 11 s (bands at 65 k-points) on 16 vCPUs (Intel Xeon).", "r²SCAN+rVV10+SOC single point with band energies, 2 runs (11 atoms, 18 k-points): 24 s (bands at 11 k-points) and 27 s (with a search for the band edges over many further k-points) on 16 vCPUs (Intel Xeon).", "Together these used 39 vCPU-minutes."]}}